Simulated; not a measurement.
{"formula": "Na2AgAsO4", "space_group": "Pmn2_1", "property": "band gap", "method": {"name": "HSE06, without phonons or spin–orbit coupling, but for the values that name the coupling", "program": "dft", "known_error": "In our tests on 80 compounds of Cu or Ag, HSE06 missed the measured gap by 0.35 eV on average, and was usually too narrow."}, "notes": ["HSE06's band edges were sought on its k-mesh, at points where the ground state's bands lie at or near their edges, and where its own levels pointed to a narrower gap. So a place that symmetry doesn't fix is usually taken from those bands, and is only rough.", "Coordinates of k are in the reciprocal axes of the conventional cell."], "structure": {"cell": {"a": 6.972, "b": 6.019, "c": 5.632}, "sites": [["Na", "4b", 0.2459, 0.1761, 0], ["Ag", "2a", 0, 0.3355, 0.4967], ["As", "2a", 0, 0.6772, 0.0046], ["O", "2a", 0, 0.4088, 0.9147], ["O", "2a", 0, 0.69, 0.3043], ["O", "4b", 0.1972, 0.8121, 0.9]], "relaxed_in": "r²SCAN", "starting_structure": "a calculated one from the Alexandria database"}, "values": {"band_gap_eV": 3.29, "gap_type": "indirect", "valence_top_at": "near k = (0.42, 0.5, 0)", "conduction_bottom_at": "Γ", "least_direct_gap_eV": 3.6, "least_direct_gap_at": "Γ", "band_gap_with_spin_orbit_eV": 3.25}, "ground_state": {"method": "r²SCAN", "program": "dft", "energy_above_hull_meV_per_atom": 5, "band_gap_eV": 2.04, "magnetic_order": "none"}, "notes_on_the_results": {"notes": ["The gap with spin–orbit coupling is HSE06's, less the 0.04 eV that the coupling takes from the gap in r²SCAN on this structure."]}, "run_times": {"this_property": ["HSE06 single point with band energies (16 atoms, 54 k-points, bands at 7 k-points): 43 s on 16 vCPUs (AMD EPYC).", "r²SCAN+SOC single point with band energies (16 atoms, 48 k-points, with a search for the band edges over many further k-points): 90 s on 16 vCPUs (Intel Xeon).", "Together these used 35 vCPU-minutes.", "Of these, the runs added for a study of the band edges with spin–orbit coupling (methods run: r²SCAN+SOC) used 24 vCPU-minutes.", "A calculation may also rest on runs that weren't added for it."]}}